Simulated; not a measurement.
{"formula": "Ga2Al4O9", "space_group": "P-3c1", "property": "band gap under pressure", "method": {"name": "r²SCAN, from cells of slightly less and more volume with the shape and atoms relaxed, at 0 K", "program": "dft", "known_error": "In our tests of r²SCAN on nine mostly stiff crystals without moments, the gap's dE/d ln V was on average 1.0 eV from the measured one and its dE/dP 7 meV per GPa, though a soft crystal's error per GPa can be many times that."}, "notes": ["The remaining notes are on the crystal's structure and ground state.", "The gap in r²SCAN is typically 20 to 30% too narrow, by our tests."], "values": {"gap_slope_with_pressure_meV_per_GPa": 47.7, "gap_slope_with_log_volume_eV": -11.9, "least_direct_gap_slope_with_log_volume_eV": -12.0, "hydrostatic_bulk_modulus_GPa": 249}, "structure": {"cell": {"a": 4.834, "c": 13.153}, "sites": [["Ga", "4c", 0, 0, 0.1448], ["Al", "4d", "1/3", "2/3", 0.0181], ["Al", "4d", "1/3", "2/3", 0.3142], ["O", "6f", 0.3159, 0, 0.25], ["O", "12g", 0.0275, 0.3713, 0.918]], "relaxed_in": "r²SCAN", "starting_structure": "a calculated one from the Alexandria database"}, "ground_state": {"method": "r²SCAN", "program": "dft", "energy_above_hull_meV_per_atom": 14, "band_gap_eV": 5.56, "magnetic_order": "none"}, "notes_on_the_results": {"notes": ["With 2% less and more volume (steps of 0.02 in ln V), and the shape and atoms relaxed, the pressure changes by +5.19 and −4.78 GPa, which is a bulk modulus of 249 GPa. Each 1% of volume changes a by 0.32% and c by 0.36%.", "The r²SCAN gap changes by +239 meV when squeezed and by −236 meV when stretched, so dE/d ln V is −11.88 eV and dE/dP is 47.7 meV per GPa.", "The least direct gap changes by +242 meV when squeezed and by −239 meV when stretched, so its dE/d ln V is −12.02 eV and its dE/dP is 48.2 meV per GPa."]}, "run_times": {"this_property": ["r²SCAN relaxation in a fixed cell, 5 runs (30 atoms, 192 k-points): from 10 s (1 step) to 28 s (6 steps) on 16 vCPUs (AMD EPYC), summing to 1.7 min.", "r²SCAN single point with band energies, 3 runs (30 atoms, 50 k-points, bands at 16 k-points): 11 to 12 s each on 4 vCPUs (AMD EPYC), summing to 35 s.", "Together these used 29 vCPU-minutes."]}}